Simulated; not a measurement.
{"formula": "In3NpCl6", "space_group": "P2_1/c", "property": "magnetic ground state among collinear orders", "method": {"name": "r²SCAN+U (U = 1 eV on Np)", "program": "dft", "known_error": "Our tests don't give its error for the magnetic order of a compound of Np or Pu, and it can choose the wrong order, or give one to a crystal that really has none."}, "notes": ["The moments are spins alone, and a site's is that within a sphere whose radius is about 0.4 of its atom's shortest bond.", "The values with spin–orbit coupling rest on a further run, with no atom moved and the spins started along c. All the others leave it out. A small change in an actinide's spin doesn't show that the coupling matters little.", "The moments on neptunium are the spins alone, without the orbital moment, which opposes the spin and is usually as large or larger. The real moments on neptunium, and their order, may be quite different, or they may vanish.", "With spin–orbit coupling a gap in r²SCAN+U is usually too narrow, so it needn't be nearer the real one than the gap without."], "caution": "Some of these results are doubtful; see the notes after them.", "structure": {"cell": {"a": 7.335, "b": 8.452, "c": 12.243, "beta": 120.89}, "sites": [["In", "2a", 0, 0, 0], ["In", "4e", 0.201, 0.0736, 0.7339], ["Np", "2d", 0.5, 0, 0.5], ["Cl", "4e", 0.1401, 0.1538, 0.4645], ["Cl", "4e", 0.256, 0.7308, 0.4161], ["Cl", "4e", 0.422, 0.0745, 0.2602]], "relaxed_in": "r²SCAN+U (U = 1 eV on Np)", "starting_structure": "a calculated one from the Open Quantum Materials Database"}, "values": {"magnetic_order": "ferromagnetic", "kind_of_order_is_decided_in_this_method": false, "net_moment_μB_per_formula_unit": 4.0, "magnetisation_T": 0.14, "site_moments_μB": {"Np": 3.7}, "with_spin_orbit": {"sizes_of_spin_moments_μB": {"Np": 3.57}, "net_spin_moment_μB_per_formula_unit": 3.88}, "without_it_on_the_same_k_points": {"sizes_of_spin_moments_μB": {"Np": 3.7}, "net_spin_moment_μB_per_formula_unit": 4.0}, "list_of_orders": [{"order": "spins opposed in all of the Np–Np pairs at 7.33 Å and all at 7.44 Å", "energy_meV_per_magnetic_atom": -0.1}, {"order": "spins opposed in all of the Np–Np pairs at 7.33 Å and none at 7.44 Å", "energy_meV_per_magnetic_atom": -0.1}, {"order": "spins opposed in none of the Np–Np pairs at 7.33 Å and half at 7.44 Å", "energy_meV_per_magnetic_atom": 0.0}, {"order": "parallel spins", "energy_meV_per_magnetic_atom": 0}]}, "ground_state": {"method": "r²SCAN+U", "program": "dft", "energy_above_hull_meV_per_atom": 45}, "notes_on_the_results": {"notes": ["By their coarse meshes of k-points, the list's energies can be several meV off.", "The magnetic order is undecided, since the lowest states are too close to rank with confidence. One of them has opposed spins and no net moment, and the values are for another. The spins lie 7.3 Å or more apart and hardly couple, so they would be paramagnetic at all but the lowest temperatures.", "This is the lowest state found from six collinear starts. The list's distances and energies, per Np, are from rougher runs with fewer k-points, on the structure relaxed from parallel spins. With the full k-points, and relaxed only where that promised a gain, the best other state lies within 0.1 meV per Np of it. The gap depends on the order: in r²SCAN+U and on the same k-points, another state, with opposed spins and no net moment, has a gap that is 0.09 eV wider. The list leaves out further states, from 0.0 up.", "The electrons with a U may settle in several states, and this is the lowest that a search found in this cell."]}}